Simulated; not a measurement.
{"formula": "Ca3ZnO4", "space_group": "Cmmm", "property": "phonon spectrum", "method": {"name": "harmonic phonons by finite displacements in r²SCAN", "program": "Our DFT code for the forces and phonopy 4.13 for the dynamical matrices, with our own scripts for the force constants, their interpolation and the sums", "known_error": "In our tests of r²SCAN, 11 of 136 crystals with a measured structure had an imaginary mode, and in 7 crystals whose lowest mode was at 20i to 73i cm⁻¹, VASP's lay within 9 cm⁻¹ of it. Those tests had phonopy's usual interpolation, and not this one, which hasn't been tested against measurement. It's least sure for the softest sound waves, which it can make too stiff or too soft, above all in layers, chains or molecules."}, "notes": ["The force constants are from frozen waves at 8 distinct wavevectors, on a superlattice that is at least 13 Å across.", "The LO–TO splitting is from Born charges and ε∞ found by perturbation theory in our DFT code with r²SCAN.", "The optical frequencies at Γ are without the shift of the longitudinal modes.", "The zone's boundary is listed only where a wave doubles the cell.", "A negative frequency is an imaginary one.", "Wavevectors q are in the reciprocal axes of the conventional cell. After ≡ comes the shortest equivalent one.", "The remaining notes are on the crystal's structure and ground state.", "The gap in r²SCAN is typically 20 to 30% too narrow, by our tests."], "caution": "Some of these results are doubtful; see the notes after them.", "values": {"has_imaginary_modes": true, "most_imaginary_frequency_cm-1": -41, "most_imaginary_at": "q = (1, 0, 1/2)", "highest_frequency_cm-1": 577, "optical_frequencies_at_gamma_cm-1": [-26, -24, 134, 167, 194, 205, 209, 212, 230, 243, 251, 306, 344, 383, 383, 384, 384, 394, 433, 454, 527], "highest_longitudinal_frequency_at_gamma_cm-1": 577, "frequencies_at_zone_boundary_cm-1": {"q = (1, 0, 1/2)": [-41, 58, 104, 170, 173, 191, 207, 208, 214, 226, 251, 265, 278, 339, 345, 372, 382, 383, 390, 395, 428, 430, 449, 529], "q = (1, 0, 0) ≡ (0, 1, 0)": [-28, 77, 117, 131, 142, 144, 190, 195, 216, 221, 233, 248, 249, 270, 285, 319, 378, 382, 385, 406, 453, 471, 514, 521], "q = (1/2, 1/2, 0)": [22, 37, 76, 104, 147, 173, 191, 206, 216, 232, 232, 241, 247, 254, 284, 334, 382, 385, 389, 396, 433, 437, 550, 562], "q = (0, 0, 1/2)": [50, 57, 134, 196, 204, 209, 210, 228, 266, 281, 282, 287, 298, 299, 331, 335, 347, 385, 400, 417, 421, 426, 449, 517], "q = (1/2, 1/2, 1/2)": [52, 92, 111, 146, 194, 205, 221, 229, 247, 249, 269, 272, 315, 327, 334, 336, 389, 392, 398, 400, 414, 420, 480, 485]}, "dispersion_cm-1": {"(ζ, 0, 0)": {"ζ = 0": [-26, -24, 0, 0, 0, 153, 173, 194, 205, 209, 212, 243, 251, 302, 306, 357, 383, 383, 384, 394, 433, 454, 527, 577], "ζ = 1/4*": [-13, 11, 41, 63, 93, 154, 180, 196, 203, 211, 224, 241, 249, 301, 319, 347, 367, 383, 384, 385, 430, 462, 535, 573], "ζ = 1/2*": [9, 39, 77, 124, 138, 172, 181, 184, 214, 228, 231, 243, 252, 290, 297, 316, 381, 382, 383, 385, 422, 471, 539, 558], "ζ = 3/4*": [-22, 60, 118, 126, 154, 172, 182, 191, 196, 220, 248, 248, 252, 275, 286, 304, 382, 383, 383, 411, 427, 472, 529, 534], "ζ = 1": [-28, 77, 117, 131, 142, 144, 190, 195, 216, 221, 233, 248, 249, 270, 285, 319, 378, 382, 385, 406, 453, 471, 514, 521]}, "(0, ζ, 0)": {"ζ = 0": [-26, 0, 0, 0, 107, 134, 167, 194, 205, 209, 212, 230, 243, 279, 344, 383, 383, 384, 384, 389, 410, 454, 527, 573], "ζ = 1/4*": [-23, 39, 41, 52, 114, 139, 165, 191, 201, 214, 216, 230, 244, 282, 334, 383, 383, 385, 385, 387, 410, 456, 527, 569], "ζ = 1/2*": [-22, 74, 77, 80, 146, 150, 161, 181, 195, 218, 230, 234, 246, 286, 309, 363, 381, 382, 386, 394, 426, 458, 524, 557], "ζ = 3/4*": [-26, 78, 101, 114, 142, 165, 178, 191, 196, 220, 225, 247, 254, 282, 284, 334, 379, 382, 386, 402, 451, 457, 518, 536], "ζ = 1": [-28, 77, 117, 131, 142, 144, 190, 195, 216, 221, 233, 248, 249, 270, 285, 319, 378, 382, 385, 406, 453, 471, 514, 521]}, "(0, 0, ζ)": {"ζ = 0": [-24, 0, 0, 0, 81, 134, 167, 195, 205, 209, 212, 230, 251, 306, 324, 344, 383, 384, 384, 394, 433, 454, 527, 577], "ζ = 1/8*": [10, 36, 60, 77, 114, 137, 165, 212, 219, 224, 225, 246, 252, 302, 336, 344, 377, 383, 384, 394, 430, 445, 517, 573], "ζ = 1/4*": [36, 51, 109, 118, 152, 177, 188, 221, 239, 253, 253, 276, 283, 295, 319, 349, 381, 386, 388, 403, 419, 422, 489, 559], "ζ = 3/8*": [48, 55, 127, 173, 178, 193, 220, 244, 246, 275, 278, 283, 292, 313, 314, 327, 379, 383, 400, 404, 419, 425, 453, 535], "ζ = 1/2": [50, 57, 134, 196, 204, 209, 210, 228, 266, 281, 282, 287, 298, 299, 331, 335, 347, 385, 400, 417, 421, 426, 449, 517]}}, "density_of_states": {"bin_width_cm-1": 40, "percent_of_modes": [3, 5, 6, 4, 9, 13, 12, 8, 6, 13, 9, 4, 2, 4, 1], "percent_imaginary": 0.5}, "mean_frequency_cm-1": null, "zero_point_energy_meV_per_atom": null, "vibrational_entropy_J_per_K_mol_atoms": null, "isochoric_heat_capacity_J_per_K_mol_atoms": null}, "structure": {"cell": {"a": 6.558, "b": 9.385, "c": 3.303}, "sites": [["Ca", "2a", 0, 0, 0], ["Ca", "4f", 0.25, 0.25, 0.5], ["Zn", "2b", 0.5, 0, 0], ["O", "4h", 0.2649, 0, 0.5], ["O", "4i", 0, 0.2513, 0]], "relaxed_in": "r²SCAN", "starting_structure": "a calculated one from the Alexandria database"}, "ground_state": {"method": "r²SCAN", "program": "our DFT code", "energy_above_hull_meV_per_atom": 87, "magnetic_order": "none"}, "notes_on_the_results": {"notes": ["For the interpolation, each force constant, apart from the dipoles' part, which is summed by Ewald's method, is shared among its pair's periodic images, with weights that fall as the seventh power of their distance, and the shares are then adjusted to meet Born and Huang's conditions of rotational invariance and zero stress. That leaves the modes at the superlattice's own wavevectors as they were calculated.", "There are imaginary modes at 3 of the 8 wavevectors that were calculated. The lowest calculated mode is 41i cm⁻¹ at q = (1, 0, 1/2). It has 78% of its kinetic energy on Zn and 15% on O, and moves the atoms mostly along b. Zn moves furthest. So the crystal would distort at 0 K, unless zero-point motion prevents it. Heat can make such a structure stable, which harmonic phonons can't show.", "The sums over the modes don't count as values, since they need every mode to be real. With every imaginary mode, which is 0.5% of all, taken as a real one of the same size, the sums over the zone give a mean frequency of 281 cm⁻¹, a zero-point energy of 52.3 meV per atom, and at 298 K an entropy of 23.6 and a heat capacity of 21.0 J/(K·mol of atoms).", "The dispersion's lines are in the reciprocal axes of the conventional cell, and run from Γ up to the wave that doubles the primitive cell. A point with * is interpolated, which is least sure for the lowest branches, and can make a real mode imaginary, or an imaginary one real. At ζ = 0 the longitudinal modes have their shift for that direction."]}, "run_times": {"this_property": ["Our DFT code, r²SCAN single point, 41 runs: from 7 s (8 atoms, 128 k-points) to 21 s (16 atoms, 64 k-points) on 4 vCPUs (AMD EPYC), summing to 11 min.", "Our DFT code, r²SCAN single point, 14 runs (32 atoms, 32 k-points): 11 to 16 s each on 16 vCPUs (AMD EPYC), summing to 3.0 min.", "Our DFT code, r²SCAN DFPT permittivity and Born charges with their ground state (8 atoms, 96 k-points, further k-points of its own for the field's response): 17 s on 4 vCPUs (AMD EPYC).", "phonopy, phonon spectrum and thermal properties from given force constants (8 atoms): 3 s on 4 vCPUs (AMD EPYC).", "phonopy, phonon spectrum and thermal properties from given force constants (8 atoms): 8 s on 1 vCPU (Intel Xeon).", "phonopy, phonon density of states from given force constants (8 atoms): 3 s on 1 vCPU (Intel Xeon).", "phonopy, phonon dispersion from given force constants (8 atoms): 1 s on 1 vCPU (Intel Xeon).", "Together these used 93 vCPU-minutes."]}}